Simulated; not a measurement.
{"formula": "HfAg2Zn9", "space_group": "R-3m", "property": "orbital make-up of the electronic states", "method": {"name": "r²SCAN, with Löwdin's projections of the states", "program": "our DFT code", "known_error": "In our tests on 61 crystals, our DFT code and VASP agreed within 0.05 eV on a centre and 1 point on a share nine times in ten, but another choice of orbitals often changes a share by 10 to 60% of itself, and typically moves a centre by 0.1 eV, or by 0.3 for an early metal's d and 0.7 for a metal's p."}, "notes": ["Our DFT code projects the states on free atoms' orbitals, made orthogonal by Löwdin's method, and our own script averages over energy, so counts and shares are approximate.", "A shell's centre is the mean energy of the middle 80% of its filled states, over all its element's atoms, and its marks are the means around their 10% and 90% points. Its count includes its share of the bonds, so a formally empty shell has one too.", "In our tests against measurement (in arXiv:1505.05245 and arXiv:2007.11150), r²SCAN put the d states of Zn and Cd 1.6 to 3.2 eV too high.", "Energies are from the Fermi level, and states are counted down to −12 eV, or −17 for Hf 5d and Zn 3d. A shell may have gaps between its marks, so its centre is a mean and needn't be a level. Weight in a distant band can pull a mark far out, and the centre too.", "Densities of states are of both spins, and are converged to about 5%, except beside narrow peaks and in dips. Those at the Fermi level are averaged over about 0.1 eV, so beside a steep edge they take in its tail.", "These states are calculated without spin–orbit coupling, which would split Hf 5d."], "caution": "Some of these results are doubtful; see the notes after them.", "values": {"filled_shells": {"Hf 5d": {"electrons_per_atom": 3.8, "centre_eV": -2.31, "lower_mark_eV": -7.0, "upper_mark_eV": -0.3}, "Ag 4d": {"electrons_per_atom": 9.9, "centre_eV": -5.14, "lower_mark_eV": -6.2, "upper_mark_eV": -4.3}, "Zn 3d": {"electrons_per_atom": 10.0, "centre_eV": -8.1, "lower_mark_eV": -8.8, "upper_mark_eV": -7.5}}, "states_at_the_fermi_level_per_eV_per_atom": 0.3, "mean_states_per_eV_per_atom_in_ranges_from_the_fermi_level": {"−1.5 to 0 eV": 0.3, "−0.3 to 0 eV": 0.27, "0 to 0.3 eV": 0.37, "0 to 1.5 eV": 0.31}, "shares_at_the_fermi_level_percent": {"Hf 5d": 45, "Zn 3d": 2, "Ag 4d": 2, "the rest": 51}, "states_at_the_fermi_level_per_eV_per_atom_of_its_element": {"Hf 5d": 1.6, "Ag 4d": 0.035, "Zn 3d": 0.009}}, "structure": {"cell": {"a": 5.076, "c": 24.419}, "sites": [["Hf", "3a", 0, 0, 0], ["Ag", "6c", 0, 0, 0.1389], ["Zn", "3b", 0, 0, 0.5], ["Zn", "6c", 0, 0, 0.3333], ["Zn", "18h", 0.1646, 0.8354, 0.2488]], "relaxed_in": "r²SCAN", "starting_structure": "a calculated one from the Alexandria database"}, "ground_state": {"method": "r²SCAN", "program": "our DFT code", "energy_above_hull_meV_per_atom": 66, "magnetic_order": "none"}, "notes_on_the_results": {"notes": ["Within 1.5 eV of the Fermi level the density of states, per eV and atom and averaged over about 0.1 eV, is highest (0.44) at +0.35 eV. It stays above half of that from −2.48 to +0.83 eV, which reaches beyond those 1.5 eV. Within 1.5 eV of the Fermi level it is lowest (0.21) at +1.45 eV.", "The rest of the states lies in shells that aren't named, such as most elements' outer s, or in no orbital, as between the atoms. At the Fermi level it is so large that the named shells are a poor description. Most metals' empty p shells aren't projected on, so their neighbours' counts and shares take in part of that weight."]}, "run_times": {"this_property": ["Our DFT code, r²SCAN single point with density of states (12 atoms, 8×8×8 k-mesh, 15×15×15 k-mesh for the density of states): 71 s on 16 vCPUs (Intel Xeon)."]}}